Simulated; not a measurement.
{"formula": "RuO2", "space_group": "P4_2/mnm", "property": "relaxed structure and ground state", "method": {"name": "PBE+D3", "program": "dft", "in_general": "The crystal is relaxed with density functional theory in a plane-wave PAW code, using PBE+D3, with spin. That is PBE, a GGA functional, with the D3(BJ) correction for dispersion forces. DFT starts from a learned potential's guess (PET-MAD or PET-OMat) where that lies near the starting structure, and from the starting structure too where the guess goes far. A few collinear magnetic orders are tried wherever a moment survives, and the relaxation keeps the starting symmetry unless such an order lowers it. All this is at 0 K, for perfectly ordered crystals, without zero-point energy, spin–orbit coupling or a Hubbard U."}, "structure": {"cell": {"a": 4.497, "c": 3.113}, "sites": [["Ru", "2a", 0, 0, 0], ["O", "4f", 0.3057, 0.3057, 0]], "relaxed_in": "PBE+D3", "starting_structure": "a measured one from the Crystallography Open Database", "before_relaxation": {"space_group": "P4_2/mnm", "cell": {"a": 4.492, "c": 3.107}, "sites": [["Ru", "2a", 0, 0, 0], ["O", "4f", 0.3058, 0.3058, 0]]}}, "values": {"volume_Å3_per_atom": 10.49, "density_g_per_cm3": 7.02, "formation_energy_eV_per_atom": -1.031, "band_gap_eV": 0.0, "magnetic_order": "none"}, "measured": ["Measured at an unlisted temperature: a = 4.492 Å and c = 3.107 Å (Baur and Khan, Acta Crystallographica B, 1971; COD 9007541). The relaxed volume is 0.4% larger. In the measured cell, the relaxed fractional coordinates put every atom within 0.01 Å of its measured place."], "notes_on_the_results": {"notes": ["Relaxed RuO₂: space group P4_2/mnm, 6 atoms in the primitive cell, 10.49 Å³ per atom, 7.02 g/cm³", "Neighbours: Ru has 6 O (2 at 1.94 and 4 at 1.99 Å) [RuO₆ octahedron, angles 77 to 103°]. O has 3 Ru (1 at 1.94 and 2 at 1.99 Å). The shortest Ru–Ru distance is 3.11 Å.", "Formation energy: −1.031 eV per atom, from hcp Ru (space group P6_3/mmc) and O₂ molecules.", "Magnetism: no moments. No lower state came from starting with parallel or opposed spins.", "Band gap (PBE+D3): none, so it is a metal. The density of states at the Fermi level, averaged over about 0.1 eV, is 0.58 per eV per atom."]}, "run_times": {"this_calculation": ["PBE+D3 single point, 13 runs: from 1 s (6 atoms, 320 k-points, light settings) to 35 s (12 atoms, 150 k-points, spin-polarised, light settings) on 4 vCPUs, summing to 1.8 min.", "PBE+D3 relaxation, 2 runs (6 atoms): 16 s (588 k-points, 5 steps) and 19 s (1,408 k-points, 4 steps) on 4 vCPUs (Intel Xeon).", "PBE+D3 single point with band energies (6 atoms, 648 k-points, bands at 328 k-points): 9 s on 4 vCPUs (Intel Xeon).", "s-dftd3, D3 dispersion energies at several volumes (6 atoms): 1 s on 4 vCPUs (AMD EPYC).", "Together these used 10 vCPU-minutes."]}}